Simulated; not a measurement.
{"formula": "NaH", "space_group": "Fm-3m", "property": "relaxed structure and ground state", "method": {"name": "LAK", "program": "VASP 6.6.1", "in_general": "The crystal is relaxed with density functional theory in VASP, a plane-wave PAW code, using LAK, a meta-GGA functional, with spin. DFT starts from a learned potential's guess (PET-MAD or PET-OMat) where that lies near the starting structure, and from the starting structure too where the guess goes far. A few collinear magnetic orders are tried wherever a moment survives, and the relaxation keeps the starting symmetry unless such an order lowers it. All this is at 0 K, for perfectly ordered crystals, without zero-point energy, spin–orbit coupling, a Hubbard U or long-range dispersion forces. VASP gives the energies, forces and stresses, and our own optimiser moves the atoms and the cell, with the stress corrected for the finite cutoff."}, "structure": {"cell": {"a": 4.741}, "sites": [["Na", "4a", 0, 0, 0], ["H", "4b", 0.5, 0.5, 0.5]], "relaxed_in": "LAK", "starting_structure": "a measured one from the Crystallography Open Database", "before_relaxation": {"space_group": "Fm-3m", "cell": {"a": 4.88}, "sites": [["Na", "4a", 0, 0, 0], ["H", "4b", 0.5, 0.5, 0.5]]}}, "values": {"volume_Å3_per_atom": 13.32, "density_g_per_cm3": 1.5, "formation_energy_eV_per_atom": -0.324, "band_gap_eV": 4.64, "least_direct_gap_eV": 5.45, "magnetic_order": "none"}, "measured": ["Measured at an unlisted temperature: a = 4.880 Å (Wyckoff, Crystal Structures, volume 1, 1963; COD 9008680). The relaxed volume is 8.3% smaller."], "notes_on_the_results": {"notes": ["Relaxed NaH: space group Fm-3m, 2 atoms in the primitive cell, 13.32 Å³ per atom, 1.50 g/cm³", "Neighbours: Na has 6 H at 2.37 Å [NaH₆ octahedron]. H has 6 Na at 2.37 Å. The shortest Na–Na distance is 3.35 Å.", "Formation energy: −0.324 eV per atom, from bcc Na (space group Im-3m) and H₂ molecules.", "Magnetism: no moments survive from a start with parallel spins.", "Band gap (LAK): 4.64 eV, indirect, from W to L. The least direct gap is 5.45 eV, at L."]}, "run_times": {"this_calculation": ["VASP, LAK single point, 2 runs (2 atoms): 8 s (6×6×6 k-mesh, spin-polarised, light settings) and 9 s (9×9×9 k-mesh) on 4 vCPUs (AMD EPYC).", "The learned potential PET-OMat, finite-difference Hessian to precondition DFT's relaxation (2 atoms): 9 s on 4 vCPUs (AMD EPYC).", "VASP, LAK relaxation (2 atoms, 6×6×6 k-mesh, 4 steps): 29 s on 4 vCPUs (AMD EPYC).", "VASP, LAK single point with band energies (2 atoms, 7×7×7 k-mesh, bands at 80 k-points): 21 s on 4 vCPUs (AMD EPYC).", "Together these used 5.1 vCPU-minutes."]}}